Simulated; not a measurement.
{"formula": "Zr6SnBi", "space_group": "Amm2", "property": "optical response and colour of a metal", "method": {"name": "r²SCAN", "program": "dft", "known_error": "In our tests on 21 metals, its reflectance near 633 nm missed the measured one by 4 percentage points in the median, but by 19 to 28 in copper, TiN and AuAl₂, and in an earlier test by 38 in VN."}, "notes": ["The spectrum is that of independent particles, without local fields or spin–orbit coupling. The free electrons' damping isn't calculated, but taken as 0.1 eV. The transitions between bands are smeared by 0.1 eV, and their lifetimes, which would smooth peaks and dips, are left out.", "A reflectance is a flat surface's at normal incidence, and the colour is that of its mirror reflection in daylight. They and ε are means over polarisations. The film is free-standing and has that mean ε, and the sunlight is AM1.5G. The sphere is far smaller than the wavelength, and a value for a range is a mean over photon energy.", "The lowest plasmon is taken as the first energy at which ε₁ rises through zero with an ε₂ under 2, or under 5 if that zero is sharp. The strongest peak of energy loss can lie far higher. Over 8 eV ε₁ often grazes zero, so the plasmon can be many eV wide, and another zero could have counted. Its energy hasn't been tested against measurement."], "structure": {"cell": {"a": 5.195, "b": 6.757, "c": 10.341}, "sites": [["Zr", "2a", 0, 0, 0], ["Zr", "2b", 0.5, 0, 0.2589], ["Zr", "4d", 0, 0.2305, 0.7269], ["Zr", "4e", 0.5, 0.2275, 0.5315], ["Sn", "2a", 0, 0, 0.4613], ["Bi", "2b", 0.5, 0, 0.7978]], "relaxed_in": "r²SCAN", "starting_structure": "a calculated one from the Alexandria database"}, "values": {"unscreened_plasma_energy_of_free_electrons_eV": 2.91, "least_unscreened_plasma_energy_over_polarisations_eV": 2.38, "polarisation_of_plasmon_and_onset": "along c", "lowest_plasmon_eV": 16.45, "interband_onset_eV": null, "reflectance_percent": {"450 nm": 48, "550 nm": 53, "633 nm": 55, "650 nm": 55}, "permittivity_at_633_nm": {"ε1": 1.5, "ε2": 23}, "interband_ε2": {"0.5 eV": 64, "0.75 eV": 51, "1 eV": 42, "1.25 eV": 28, "1.5 eV": 25, "2 eV": 22, "3 eV": 15, "5 eV": 11}, "colour_CIELAB": {"L*": 78, "a*": 1, "b*": 4, "C*": 4}, "sunlight_absorbed_by_an_opaque_piece_percent": 43, "daylight_through_a_10_nm_film_percent": 22, "width_of_hyperbolic_range_eV": 0.0, "absorption_of_a_small_sphere_in_water_um2_per_um3": {"400 to 700 nm": 14, "700 to 1350 nm": 4.8}, "mean_interband_ε2_from_800_to_2500_nm": 40}, "ground_state": {"method": "r²SCAN", "program": "dft", "energy_above_hull_meV_per_atom": 36, "magnetic_order": "none"}, "notes_on_the_results": {"notes": ["The free electrons' plasma energy is 2.91 eV (2.4 along a, 3.1 along b and 3.2 along c). The plasmon is given for light polarised along c, where the crystal conducts best. That polarisation's ε₁ first rises through zero at 0.37 eV, but with an ε₂ of 81 that is too damped to count as a plasmon. The lowest zero that is sharp, or has little loss, is the plasmon at 16.45 eV.", "For light polarised along c, the ε₂ of the transitions between bands is already over 1 at 0.3 eV, the lowest energy that is looked at, so no onset is given. A clear window, in which it stays under 1 just above the plasmon, is looked for only where the plasmon lies under 5 eV.", "At 633 nm, by axis, ε is 6.9 + 23i along a, 0.14 + 25i along b and −2.5 + 21i along c. Depending on the polarisation, it reflects 52% along a, 57% along b and 57% along c, a contrast of 5 points.", "The absorption of a small sphere of it in water has no strong, clear peak between 0.5 and 5 eV, but rises to 49 μm² per μm³ by 5 eV. The sphere's plasmon needs ε₁ near −3.5 and a small ε₂.", "From 0.37 eV to 2.37 eV, ε₁ is negative for one polarisation and positive for another, and that is the widest of several such stretches. But to count as hyperbolic it has to be larger in size than ε₂ in both, and no such range is 0.05 eV wide. Within that stretch it comes nearest at 1.28 eV, where ε is 6.6 + 24i along a, −2.3 + 28i along b and −7.6 + 30i along c."]}, "run_times": {"this_property": ["r²SCAN single point with independent-particle optics (8 atoms, 360 k-points, 180-point k-mesh for the optics, 134 bands, k·p interpolation between the k-points): 1.8 min on 4 vCPUs (AMD EPYC)."]}}